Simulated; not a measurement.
{"formula": "Ca5As4", "space_group": "Cmce", "property": "relaxed structure and formation energy", "method": {"name": "r²SCAN+rVV10", "program": "dft", "known_error": "On compounds with a large volume per atom in our tests, it missed measured formation enthalpies by 0.06 eV per atom and volumes by 1.7% on average. Its competing phases and elements may have used any of our builds. Put on one zero, their energies agreed within 0.13 meV per atom in nine of ten, but about one magnetic run in fifty ended in another state."}, "notes": ["A learned potential took the relaxation's first steps, and DFT finished it. No distortion of lower symmetry was looked for, except any that an order of spins or orbitals brings, so the crystal may be unstable against one.", "The hull is built from a list of measured and predicted phases of these elements, in the same method. Most of those were relaxed by a learned potential and then loosely by DFT, which in a few left the potential's cell as it was.", "A label such as Ca1 counts that element's sites, in the structure's order.", "The formation energy is relative to fcc Ca and grey As.", "Our list of phases has no other structure of this formula, so none was compared."], "caution": "Some of these results are doubtful; see the notes after them.", "values": {"formation_energy_eV_per_atom": -1.366, "energy_above_hull_meV_per_atom": 0, "cohesive_energy_eV_per_atom": 3.96, "band_gap_eV": 0.45, "gap_is_direct": false, "least_direct_gap_eV": 0.9, "density_g_per_cm3": 3.69, "volume_Å3_per_atom": 24.99, "magnetic_order": "none", "dimensions_of_bonding": 3, "is_polar": false, "nearest_neighbours_Å": {"As–As": 2.51, "Ca–As": 2.94}, "neighbours": {"Ca1": "6 As (2 at 3.00, 2 at 3.08 and 2 at 3.09 Å) [CaAs₆ octahedron]", "Ca2": "6 As at 2.94 to 3.26 Å", "As1": "7 Ca (2 at 2.94, 2 at 2.98 and 3 at 3.00 Å)", "As2": "1 As at 2.51 Å and 8 Ca at 3.08 to 3.26 Å"}, "shortest_distances_of_other_pairs_Å": {"Ca–Ca": 3.41}, "lowest_mixture_of_other_formulas": [{"formula": "Ca4As3", "space_group": "Pbam", "share_of_atoms": 0.778, "formation_energy_eV_per_atom": -1.383, "structure_is_from": "the Materials Project"}, {"formula": "CaAs", "space_group": "P-62m", "share_of_atoms": 0.222, "formation_energy_eV_per_atom": -1.292, "structure_is_from": "the Materials Project"}], "energy_above_that_mixture_meV_per_atom": -3}, "structure": {"cell": {"a": 15.214, "b": 7.676, "c": 7.705}, "sites": [["Ca", "4a", 0, 0, 0], ["Ca", "16g", 0.1469, 0.1686, 0.3364], ["As", "8d", 0.1971, 0, 0], ["As", "8f", 0, 0.1155, 0.6155]], "relaxed_in": "r²SCAN+rVV10", "before_relaxation": {"source": "a calculated one from the Open Quantum Materials Database", "space_group": "Cmce", "cell": {"a": 15.341, "b": 7.733, "c": 7.76}, "sites": [["Ca", "4a", 0, 0, 0], ["Ca", "16g", 0.1468, 0.1681, 0.3371], ["As", "8d", 0.197, 0, 0], ["As", "8f", 0, 0.1163, 0.6162]]}}, "notes_on_the_results": {"notes": ["With a gap as narrow as this crystal's, r²SCAN+rVV10 can put the wrong valley lowest, as it does in Ge.", "Through its 6 As, Ca1 shares faces with 8 Ca, and corners with 16 Ca (Ca–As–Ca 123 to 143°). Through its 6 As, Ca2 shares faces with 4 Ca, edges with 7 Ca, and corners with 13 Ca (Ca–As–Ca 114 to 150°).", "The relaxed crystal is itself among the listed phases, one built by analogy with a form of Eu₅As₄.", "No moments survive from a start with parallel spins.", "The band gap is indirect, from the zone-boundary point k = (1, 0, 0) to a point near k = (0, 0, 0.48). The least direct gap lies at a point near k = (0, 0.4, 0.07). Here k is in the reciprocal axes of the conventional cell.", "In r²SCAN+rVV10, a gap as narrow as this crystal's is often half the real one, or less."]}, "run_times": {"relaxation_and_ground_state": ["The learned potential PET-MAD, first guess at the structure, which DFT may not use (18 atoms): 15 s on 4 vCPUs (AMD EPYC).", "r²SCAN+rVV10 single point (18 atoms, 3×3×3 k-mesh, spin-polarised): 23 s on 4 vCPUs (AMD EPYC).", "r²SCAN+rVV10 single point (18 atoms, 90 k-points): 11 s on 16 vCPUs (AMD EPYC).", "r²SCAN+rVV10 relaxation (18 atoms, 48 k-points, 6 steps): 15 s on 16 vCPUs (AMD EPYC).", "r²SCAN+rVV10 single point with band energies, 5 runs (18 atoms, 48 k-points): from 8 s (bands at 7 k-points) to 21 s (bands at 52 k-points) on 16 vCPUs (AMD EPYC), summing to 71 s.", "Together these used 28 vCPU-minutes."]}}